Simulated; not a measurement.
{"title": "On bare anatase TiO₂(101), Hhfac hands one hfac to one Ti atom, while the rest of it bonds to an O atom", "sort": "barrier of a ligand's transfer to an oxide", "process": "A model of a step in thermal atomic layer etching. Materials and reagents are varied systematically, so this pair needn't be a known or workable etch.", "equation": "O* + Hhfac → O–H* + hfac*", "notation": "A star marks what is bound to the surface. Each gas is the one written molecule, though some would condense or form dimers, as those of Al and Ga do strongly. hfac is hexafluoroacetylacetonate.", "surface": "bare anatase TiO₂(101). The reacting atom is one of the top Ti atoms, chosen for its low coordination. It starts with 5 O as neighbours. Only paths that hand the ligand to that atom were searched.", "series": [{"series": "On oxides, Hhfac hands one hfac to a metal atom, while the rest of it bonds to an O atom", "what_changes": "the surface", "here": "bare anatase TiO₂(101)"}, {"series": "On bare anatase TiO₂(101), HL hands one L to one Ti atom, while the rest of it bonds to an O atom", "what_changes": "the ligand L", "here": "hfac"}], "method": {"slab": "The slab was cut from the bulk crystal, with 4 corrugated layers, of which the lowest is held. Its back is bare and relaxed. For this record DFT relaxed all but the 48 held atoms of the slab's 192 (Ti₆₄O₁₂₈), in a periodic cell of 12.73 by 12.73 Å at 107° (1.55 nm²) that is 32.5 Å high.", "dft": "Plane-wave PAW DFT, with a cutoff of 570 eV (around which the plane waves fade out), the Γ point alone, Gaussian smearing of 0.02 eV and a dipole correction. Each gas is one molecule in a box, at the same cutoff. Structures were converged on r²SCAN+rVV10's own forces, to 0.03 eV/Å unless a doubt says otherwise, by our optimiser, in which a learned potential only chooses the next point. Each energy is then a single point with a search for lower electronic states, magnetic ones included. The values in HSE06-D3(BJ), rev-vdW-DF2, RPBE and ωB97M-V are such single points on r²SCAN+rVV10's structures, and not those methods' own minima or saddles. RPBE has no dispersion term, so can put a state that dispersion binds, as it does a large adsorbed molecule, far too high.", "search": "Paths were searched with the potential PET-MAD (PET-MAD-S 1.6, learned from r²SCAN without spin), with D3(BJ) added. From 16 choices of reacting atoms it relaxed 224 poses with the bonds half made, tried to climb from 32 of them to saddles, and drove the bonds from 20 other starts, and found 41 paths, repeats included. The choices were of these sorts: H goes to a bridging O of the same Ti atom; H goes to a bridging O that isn't bonded to that Ti atom. 7 of the lowest paths were then tried in DFT. The record gives one that runs downhill from the gas if there is one, and otherwise the lowest, preferring those without side reactions. Each saddle has a negative curvature in DFT, and was followed down on both sides. A lower path, or another reaction altogether, may exist. Any barrier between the gas and the path's start wasn't searched for in DFT.", "zero_point_terms": "They are harmonic, from the vibrations of 14 atoms at and around the reacting bonds, with all the others held. None is given for a value whose free molecule isn't wholly among those atoms.", "warnings": "The optimiser's points go through the program's interface for dynamics, which can warn of a trajectory's energy whenever the search jumps to an unrelated structure. A real change of electronic state at a given structure shows against its single point, and is then listed as a doubt."}, "known_errors": ["This sort of step hasn't been checked against measurements on surfaces.", "A search with twice the effort and another seed led DFT to a highest saddle or a product over 0.1 eV lower in 8 of 28 repeated cases (by up to 1.19 eV), and to another sort of outcome in 3. On bare oxides alone, it found a lower one in 4 of 7. A finer k-mesh changed 14 cases' energies by 0.003 eV on average (0.4% of their mean size), and by at most 0.01.", "Molecules and crystals passed our check of the changes between like cases, against measured or tabulated enthalpies, which include the vibrations that these energies lack. r²SCAN+rVV10's mean errors, with their shares of the enthalpies' mean size, were 0.17 eV (5%) for 19 sublimations of halides, 0.10 eV (9%) for 13 gaseous dimers and adducts, 0.31 eV (33%) for 9 gas reactions that each exchange two to four F for Cl (half of it from InF₃ alone) and 0.33 eV (35%) for 4 reactions that form gaseous acetylacetonates. In the first two groups its values mostly lie above the enthalpies. On r²SCAN+rVV10's structures the four shares were 4, 8, 50 and 52% in HSE06-D3(BJ); 11, 10, 39 and 46% in rev-vdW-DF2; 43, 42, 41 and 53% in RPBE; 4, 5, 35 and 24% in ωB97M-V.", "Energies are electronic ones, extrapolated to no smearing, with no zero-point, thermal or entropy terms and no spin–orbit coupling. They hold for this slab and coverage, and the slab's size wasn't varied for this case."], "reacting_bonds": {"site_and_mechanism": "H goes to a bridging O that isn't bonded to that Ti atom", "bonds_to_form": ["O194–Ti181", "H193–O188"], "bonds_to_break": ["H193–O206"]}, "outcome": "One saddle was found on the path.", "values": [{"quantity": "barrier", "definition": "The energy of the saddle less that of the path's start.", "eV": {"r²SCAN+rVV10": 0.04, "HSE06-D3(BJ)": 0.06, "rev-vdW-DF2": 0.04, "RPBE": 0.12, "ωB97M-V": 0.15}, "agreement": "The slab's 4 methods with dispersion span 0.11 eV.", "zero_point_term_to_add_eV": {"r²SCAN+rVV10": -0.11}}, {"quantity": "saddle's energy from the gas", "definition": "The energy of the saddle less that of the reactants apart. It's negative where the saddle lies below the gas's level.", "eV": {"r²SCAN+rVV10": -1.08, "HSE06-D3(BJ)": -0.91, "rev-vdW-DF2": -0.75, "RPBE": 0.58, "ωB97M-V": -0.97}, "agreement": "The slab's 4 methods with dispersion agree on the sign, and span 0.33 eV, or 31% of r²SCAN+rVV10's value. RPBE, without dispersion, has the opposite sign to r²SCAN+rVV10."}, {"quantity": "reverse barrier", "definition": "The energy of the saddle less that of the path's end.", "eV": {"r²SCAN+rVV10": 0.18, "HSE06-D3(BJ)": 0.16, "rev-vdW-DF2": 0.11, "RPBE": 0.01, "ωB97M-V": 0.24}, "agreement": "The slab's 4 methods with dispersion span 0.13 eV, or 72% of r²SCAN+rVV10's value.", "zero_point_term_to_add_eV": {"r²SCAN+rVV10": -0.09}}, {"quantity": "largest rise", "definition": "Each method's own largest rise from one state to a later one, between the reactants and the products, among the states that it calculated. In r²SCAN+rVV10 it's from the path's start to the saddle.", "eV": {"r²SCAN+rVV10": 0.04, "HSE06-D3(BJ)": 0.06, "rev-vdW-DF2": 0.04, "RPBE": 0.58, "ωB97M-V": 0.15}, "agreement": "The slab's 4 methods with dispersion span 0.11 eV.", "zero_point_term_to_add_eV": {"r²SCAN+rVV10": -0.11}}, {"quantity": "adsorption energy", "definition": "The energy of the path's start less that of the reactants apart. It's negative where the gas binds, before it reacts. Only places near the reacting sites were searched.", "eV": {"r²SCAN+rVV10": -1.12, "HSE06-D3(BJ)": -0.97, "rev-vdW-DF2": -0.79, "RPBE": 0.46, "ωB97M-V": -1.12}, "agreement": "The slab's 4 methods with dispersion agree on the sign, and span 0.33 eV, or 29% of r²SCAN+rVV10's value. RPBE, without dispersion, has the opposite sign to r²SCAN+rVV10."}, {"quantity": "reaction energy", "definition": "The energy of the path's end less that of the reactants apart. It's negative where the step releases energy. The product is the minimum in which this path ends, and may not be the lowest.", "eV": {"r²SCAN+rVV10": -1.26, "HSE06-D3(BJ)": -1.07, "rev-vdW-DF2": -0.86, "RPBE": 0.57, "ωB97M-V": -1.21}, "agreement": "The slab's 4 methods with dispersion agree on the sign, and span 0.40 eV, or 32% of r²SCAN+rVV10's value. RPBE, without dispersion, has the opposite sign to r²SCAN+rVV10."}, {"quantity": "reaction energy once the surface has settled", "definition": "The same equation's energy, with the surface after in the lowest form that a separate search found for the ligand on that atom. It was relaxed by DFT, at a cutoff of 570 eV throughout, and no path to it was calculated. This record's doubts don't cover that form. The surface's own O may have changed sites or bonds in it.", "eV": {"r²SCAN+rVV10": -1.53, "rev-vdW-DF2": -1.14, "RPBE": 0.14, "HSE06-D3(BJ)": -1.47, "ωB97M-V": -1.52}, "agreement": "The slab's 4 methods with dispersion agree on the sign, and span 0.39 eV, or 25% of r²SCAN+rVV10's value. RPBE, without dispersion, has the opposite sign to r²SCAN+rVV10."}], "rate_constants": {"about": "log₁₀ of rates in s⁻¹ over one saddle at one site, by harmonic transition-state theory. Each takes its method's energies, and r²SCAN+rVV10's quantum vibrations of the atoms that the zero-point terms cover, with those under 50 cm⁻¹ raised to that. The spread is that of the methods with dispersion. It isn't the whole error, since tunnelling, other paths, anharmonic motion and the other atoms' entropy are left out. None is given where a barrier is too low for the theory, or from a molecule that the method binds by under 3kT. They haven't been checked against measurements, and aren't rates of growth or etching.", "tables": [{"of": "Backwards from the path's end over the saddle.", "rates": [{"celsius": 150, "log10_per_second": {"r²SCAN+rVV10": 11.7, "HSE06-D3(BJ)": 11.9, "rev-vdW-DF2": null, "RPBE": null, "ωB97M-V": 11.0}}, {"celsius": 250, "log10_per_second": {"r²SCAN+rVV10": 11.9, "HSE06-D3(BJ)": 12.1, "rev-vdW-DF2": null, "RPBE": null, "ωB97M-V": 11.3}}, {"celsius": 350, "log10_per_second": {"r²SCAN+rVV10": 12.1, "HSE06-D3(BJ)": null, "rev-vdW-DF2": null, "RPBE": null, "ωB97M-V": 11.6}}]}]}, "notes": ["In the potential, 9 of the 41 paths that were found reached the product with no saddle."], "states": {"about": "All of these are r²SCAN+rVV10's, unless a key names another method. An atom's number is its place in the cell, and a bonded neighbour is any atom within about 1.3 times the sum of the covalent radii, which at a saddle can be a mere contact. Energies count from the surface before the step, with any arriving gas far away. An imaginary wavenumber is from DFT's curvature along a direction that the optimiser's model gave, so its size is a lower limit. Stiff vibrations are the harmonic ones above 1300 cm⁻¹, of the atoms around the reacting bonds alone. A slab's gap and edges are those of the whole thin slab at its k-points, surface states and underside included, so they aren't the material's own. Where a molecule has no bound empty level, its LUMO is a state of its box. The dipole is the whole cell's, and is positive where its positive end is on top.", "in_order": [{"state": "the surface before the step", "is": "a minimum", "bonded_neighbours_Å": {"Ti181": "O149 1.77, O189 1.82, O173 1.97, O175 1.97, O164 2.03", "O188": "Ti180 1.82, Ti156 1.84"}, "bader_charges_e": {"Ti181": 2.29, "O188": -1.04}, "gap_eV": {"r²SCAN+rVV10": 2.84, "HSE06-D3(BJ)": 3.98}, "band_edges_from_the_vacuum_eV": {"r²SCAN+rVV10": {"highest_filled": -7.83, "lowest_empty": -4.99}, "HSE06-D3(BJ)": {"highest_filled": -8.55, "lowest_empty": -4.58}}, "dipole_e_Å": 0.01}, {"state": "the arriving gas", "is": "a molecule of C₅H₂O₂F₆", "lengths_Å": {"H193–O206": 1.01}, "stiff_vibrations_per_cm": [1388, 1543, 1665, 2895], "bonded_neighbours_Å": {"H193": "O206 1.01", "O194": "C195 1.23", "O206": "H193 1.01, C201 1.31"}, "bader_charges_e": {"H193": 0.65, "O194": -1.15, "O206": -1.16}, "homo_lumo_gap_eV": {"r²SCAN+rVV10": 3.76, "HSE06-D3(BJ)": 4.67}}, {"state": "the path's start", "is": "a minimum", "energy_eV": -1.12, "lengths_Å": {"O194–Ti181": 2.34, "H193–O188": 1.75, "H193–O206": 0.99}, "stiff_vibrations_per_cm": [1483, 1654, 3226], "bonded_neighbours_Å": {"Ti181": "O189 1.82, O149 1.83, O173 1.97, O175 1.97, O164 2.07, O194 2.34", "O188": "Ti180 1.85, Ti156 1.86", "H193": "O206 0.99", "O194": "C195 1.24, Ti181 2.34", "O206": "H193 0.99, C201 1.29"}, "bader_charges_e": {"Ti181": 2.33, "O188": -1.11, "H193": 0.67, "O194": -1.2, "O206": -1.19, "sum over the atoms from the gas": -0.01}, "gap_eV": {"r²SCAN+rVV10": 2.84, "HSE06-D3(BJ)": 3.87}, "dipole_e_Å": 0.33}, {"state": "the saddle", "is": "a saddle", "energy_eV": -1.08, "lengths_Å": {"O194–Ti181": 2.19, "H193–O188": 1.3, "H193–O206": 1.12}, "angles_deg": {"O206–H193–O188": 153}, "imaginary_wavenumber_per_cm": 485, "stiff_vibrations_per_cm": [1520, 1626, 1688], "bonded_neighbours_Å": {"Ti181": "O189 1.81, O149 1.87, O173 1.96, O175 1.97, O164 2.09, O194 2.19", "O188": "Ti180 1.89, Ti156 1.91", "H193": "O206 1.12", "O194": "C195 1.25, Ti181 2.19", "O206": "H193 1.12, C201 1.27"}, "bader_charges_e": {"Ti181": 2.34, "O188": -1.16, "H193": 0.67, "O194": -1.21, "O206": -1.2, "sum over the atoms from the gas": -0.06}, "gap_eV": {"r²SCAN+rVV10": 2.48, "HSE06-D3(BJ)": 3.37}, "dipole_e_Å": 0.14}, {"state": "the path's end", "is": "a minimum", "energy_eV": -1.26, "lengths_Å": {"O194–Ti181": 2.07, "H193–O188": 1.0, "H193–O206": 1.56}, "stiff_vibrations_per_cm": [1491, 1675, 2992], "bonded_neighbours_Å": {"Ti181": "O189 1.80, O149 1.94, O173 1.96, O175 1.98, O194 2.07, O164 2.12", "O188": "H193 1.00, Ti180 1.94, Ti156 1.99", "H193": "O188 1.00", "O194": "C195 1.27, Ti181 2.07", "O206": "C201 1.23"}, "bader_charges_e": {"Ti181": 2.35, "O188": -1.24, "H193": 0.68, "O194": -1.22, "O206": -1.19, "sum over the atoms from the gas": -0.08}, "gap_eV": {"r²SCAN+rVV10": 1.94, "HSE06-D3(BJ)": 2.78}, "dipole_e_Å": -0.03, "other_bonds_since_the_reactants": "Ti179–F199 formed"}]}, "structures": {"about": "Positions in Å of the reacting groups and the atoms that hold them, with the vacuum along +z. The minima and saddles are r²SCAN+rVV10's. The slab is periodic in its plane, so two bonded atoms may be printed a cell apart.", "the path's start": "O149 4.03 8.76 16.50; Ti156 7.74 8.35 17.34; O164 6.34 7.05 17.33; O173 4.03 6.38 18.07; O175 6.32 9.43 18.14; Ti179 2.52 5.15 17.95; Ti180 10.02 6.69 17.89; Ti181 4.79 8.20 18.07; O188 8.68 7.62 18.78; O189 3.49 9.20 18.86; H193 7.95 6.82 20.14; O194 5.63 7.36 20.09; C195 5.27 6.48 20.88; C196 3.75 6.25 21.13; F197 3.50 6.04 22.43; F198 3.01 7.26 20.72; F199 3.35 5.12 20.47; C200 6.08 5.57 21.60; C201 7.43 5.43 21.45; C202 8.13 4.22 22.06; F203 7.36 3.55 22.91; F204 8.46 3.38 21.05; F205 9.26 4.57 22.68; O206 8.29 6.14 20.78; H207 5.59 4.85 22.23", "the saddle": "O149 4.01 8.77 16.51; Ti156 7.70 8.35 17.31; O164 6.33 7.05 17.31; O173 4.02 6.38 18.05; O175 6.31 9.44 18.12; Ti179 2.51 5.15 17.95; Ti180 10.03 6.69 17.88; Ti181 4.77 8.19 18.12; O188 8.64 7.59 18.79; O189 3.47 9.21 18.87; H193 8.24 7.00 19.88; O194 5.59 7.45 20.01; C195 5.30 6.55 20.83; C196 3.80 6.25 21.11; F197 3.59 6.00 22.40; F198 3.02 7.24 20.74; F199 3.42 5.12 20.43; C200 6.17 5.70 21.52; C201 7.54 5.59 21.36; C202 8.22 4.35 21.95; F203 7.47 3.70 22.84; F204 8.48 3.50 20.93; F205 9.38 4.66 22.52; O206 8.38 6.31 20.75; H207 5.71 4.96 22.15", "the path's end": "O149 4.00 8.77 16.54; Ti156 7.64 8.38 17.24; O164 6.33 7.06 17.33; O173 3.99 6.39 18.02; O175 6.30 9.44 18.13; Ti179 2.49 5.16 17.97; Ti180 10.05 6.68 17.85; Ti181 4.77 8.18 18.22; O188 8.67 7.66 18.80; O189 3.46 9.22 18.90; H193 8.25 7.28 19.62; O194 5.45 7.42 20.03; C195 5.15 6.49 20.83; C196 3.65 6.21 21.08; F197 3.39 5.90 22.35; F198 2.88 7.22 20.73; F199 3.25 5.10 20.34; C200 5.98 5.59 21.47; C201 7.37 5.46 21.27; C202 8.00 4.09 21.63; F203 7.20 3.28 22.33; F204 8.31 3.42 20.47; F205 9.14 4.24 22.29; O206 8.17 6.27 20.80; H207 5.49 4.82 22.05"}, "run_times": ["search for a molecule's low forms with the learned potential OrbMol-v2 (15 atoms): 82 s on 8 vCPUs (AMD EPYC).", "search for the step's paths with the learned potential PET-MAD and D3(BJ) (207 atoms): 5,200 s on 16 vCPUs (AMD EPYC).", "r²SCAN+rVV10 relaxation, with the learned potential PET-MAD choosing the steps, 8 runs (192 to 207 atoms): 134 to 314 s each on 16 vCPUs (AMD EPYC, Intel Xeon).", "r²SCAN+rVV10 single point, with a search for lower electronic states, 11 runs (192 to 207 atoms): 296 to 956 s each on 16 vCPUs (AMD EPYC, Intel Xeon).", "r²SCAN+rVV10 relaxation of a molecule in the DFT code, with the learned potential PET-MAD choosing the steps (15 atoms): 44 s on 8 vCPUs (AMD EPYC).", "r²SCAN+rVV10 single point of a molecule in the DFT code, with a search for lower electronic states (15 atoms): 38 s on 8 vCPUs (AMD EPYC).", "r²SCAN+rVV10 search for saddles and their ends in the DFT code, with the learned potential PET-MAD choosing the steps (207 atoms): 6,838 s on 16 vCPUs (AMD EPYC).", "rev-vdW-DF2 single point of a molecule in the DFT code, with a search for lower electronic states (15 atoms): 22 s on 8 vCPUs (AMD EPYC).", "RPBE single point of a molecule in the DFT code, with a search for lower electronic states (15 atoms): 12 s on 8 vCPUs (AMD EPYC).", "HSE06-D3(BJ) single point of a molecule in the DFT code, with a search for lower electronic states, 2 runs (15 atoms): 17 to 19 s each on one H200.", "ωB97M-V single point of a molecule in the DFT code, with a search for lower electronic states, 2 runs (15 atoms): 18 to 22 s each on one H200.", "rev-vdW-DF2 single point, with a search for lower electronic states, 2 runs (192 to 207 atoms): 201 to 235 s each on 16 vCPUs (AMD EPYC).", "RPBE single point, with a search for lower electronic states, 2 runs (192 to 207 atoms): 111 to 160 s each on 16 vCPUs (Intel Xeon).", "HSE06-D3(BJ) single point, with a search for lower electronic states, 2 runs (192 to 207 atoms): 30 to 35 s each on one H200.", "ωB97M-V single point, with a search for lower electronic states, 2 runs (192 to 207 atoms): 55 to 72 s each on one H200.", "rev-vdW-DF2 single points on 3 structures in the DFT code, with a search for lower electronic states (207 atoms): 372 s on 16 vCPUs (AMD EPYC).", "RPBE single points on 3 structures in the DFT code, with a search for lower electronic states (207 atoms): 372 s on 16 vCPUs (AMD EPYC).", "HSE06-D3(BJ) single points on 3 structures in the DFT code, with a search for lower electronic states (207 atoms): 84 s on one H200.", "ωB97M-V single points on 3 structures in the DFT code, with a search for lower electronic states (207 atoms): 223 s on one H200.", "r²SCAN+rVV10 force constants by finite differences in the DFT code, 4 runs (192 to 207 atoms): 867 to 6,353 s each on 16 vCPUs (AMD EPYC, Intel Xeon).", "r²SCAN+rVV10 force constants by finite differences in the DFT code (15 atoms): 146 s on 8 vCPUs (AMD EPYC).", "search for low forms with the learned potential PET-MAD and D3(BJ), 4 runs (195 to 207 atoms): 3,748 to 7,698 s each on 16 vCPUs (AMD EPYC, Intel Xeon).", "search for low forms with the learned potential PET-MAD and D3(BJ) (192 atoms): 4,160 s on 32 vCPUs (AMD EPYC).", "r²SCAN+rVV10 relaxation of a molecule in the DFT code, with the learned potential OrbMol-v2 choosing the steps (15 atoms): 27 s on 16 vCPUs (AMD EPYC).", "r²SCAN+rVV10 single point of a molecule in the DFT code, with a search for lower electronic states (15 atoms): 29 s on 16 vCPUs (AMD EPYC).", "rev-vdW-DF2 single point of a molecule in the DFT code, with a search for lower electronic states (15 atoms): 20 s on 16 vCPUs (AMD EPYC).", "RPBE single point of a molecule in the DFT code, with a search for lower electronic states (15 atoms): 13 s on 16 vCPUs (AMD EPYC)."]}